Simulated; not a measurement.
{"material": "amorphous N₅₀Si₅₀ at 2.854 g/cm³", "nominal_atomic_percent": {"N": 50.0, "Si": 50.0}, "how_its_cells_were_made": "Learned potentials (NEPs) cooled 6 melts of about 100 atoms (starting temperature 4100 to 4500 K) at 7.6 to 120 K/ps, at the stated density. Of several coolings of each, the amorphous one of lowest energy was annealed by the learned potential PET-MAD. The amorphous ones were 6 from NEP89. VASP, in r²SCAN+rVV10 without spin, then relaxed each glass's atoms at 0 K. Springs hindered gas molecules from forming while it was hot. The density is an input. So fast a quench leaves far more dangling bonds than a real film has, and the composition may really crystallise or unmix.", "cell": "Number 1 of 6. One cell's values scatter about the glass's.", "atoms_in_the_cell": {"N": 50, "Si": 50}, "structure": {"method": "A learned potential's quench, last relaxed in r²SCAN+rVV10 by our DFT code.", "cubic_cell_side_angstrom": 10.698, "positions_angstrom": {"N": [[1.81, 10.34, 9.1], [9.96, 7.54, 2.52], [10.05, 9.01, 8.5], [3.09, 4.52, 4.71], [6.14, 7.15, 6.54], [9.78, 3.99, 6.96], [9.87, 4.91, 3.2], [10.46, 1.79, 2.85], [3.87, 2.47, 1.24], [7.65, 1.99, 2.09], [0.21, 0.44, 6.94], [8.49, 2.85, 4.58], [1.75, 4.13, 2.46], [5.66, 0.94, 10.48], [0.77, 9.82, 2.78], [0.67, 3.29, 4.88], [1.77, 3.17, 7.53], [1.47, 6.75, 3.67], [3.92, 9.48, 0.33], [7.31, 8.88, 8.36], [5.03, 7.41, 9.26], [2.25, 9.86, 6.24], [0.69, 8.61, 0.16], [8.78, 7.66, 10.68], [1.97, 7.87, 8.11], [7.43, 6.79, 2.32], [1.21, 5.67, 6.36], [5.37, 5.82, 4.13], [5.72, 4.75, 8.41], [0.28, 5.6, 8.92], [1.91, 3.85, 10.46], [3.85, 2.64, 8.95], [4.68, 9.31, 7.22], [0.53, 5.98, 0.93], [1.6, 0.56, 0.97], [3.04, 5.39, 8.47], [8.44, 4.36, 9.34], [9.54, 0.16, 0.76], [6.32, 8.95, 0.72], [5.03, 0.24, 2.55], [10.56, 8.69, 5.08], [4.84, 6.8, 1.36], [2.64, 1.73, 3.52], [7.33, 4.64, 6.28], [3.43, 7.24, 5.77], [8.64, 6.61, 7.79], [5.38, 8.28, 3.85], [5.35, 2.87, 3.8], [6.28, 4.34, 0.48], [8.48, 6.88, 4.92]], "Si": [[1.32, 0.9, 2.66], [5.77, 6.89, 2.82], [6.59, 1.81, 7.15], [9.17, 1.16, 10.04], [8.05, 9.77, 3.22], [0.96, 8.85, 9.14], [7.76, 8.27, 1.35], [9.43, 5.15, 8.21], [9.62, 10.69, 8.03], [7.59, 3.74, 1.47], [9.31, 3.47, 10.58], [1.95, 0.42, 7.55], [0.73, 5.53, 2.59], [0.38, 10.06, 1.05], [4.13, 1.73, 10.36], [5.77, 4.0, 6.83], [0.62, 9.82, 5.98], [4.75, 5.2, 0.67], [2.1, 3.34, 3.96], [3.12, 8.54, 6.88], [10.31, 7.4, 0.78], [1.63, 6.19, 7.94], [9.01, 0.93, 2.26], [5.81, 9.97, 3.83], [8.78, 8.6, 5.09], [0.51, 8.26, 3.5], [6.77, 3.96, 9.54], [6.91, 1.6, 9.48], [3.37, 2.18, 7.19], [7.66, 6.31, 6.36], [4.91, 8.07, 0.18], [7.12, 2.93, 3.46], [8.35, 3.27, 6.26], [2.3, 6.08, 5.09], [4.79, 4.31, 4.74], [10.01, 3.22, 3.82], [2.9, 3.91, 1.18], [8.68, 7.98, 8.91], [7.78, 9.8, 6.89], [0.49, 4.77, 10.45], [5.07, 7.19, 5.18], [0.72, 3.98, 6.45], [5.35, 10.37, 0.9], [4.29, 1.79, 2.79], [5.8, 8.18, 7.92], [4.55, 5.74, 9.16], [5.63, 10.53, 6.18], [8.82, 6.35, 3.29], [2.58, 3.77, 8.9], [2.77, 10.7, 10.53]]}}, "density": {"method": "It's an input.", "g_per_cm3": 2.85}, "pressure": {"method": "The static pressure at that density, in r²SCAN+rVV10 by our DFT code.", "known_error": "It was within 1.5 GPa of VASP's in 19 films. It depends on the quench, and isn't a prediction of a deposited film's stress.", "gpa": -0.4}, "thermal_conductivity": {"method": "Calculated by the harmonic theory of Allen and Feldman, in r²SCAN+rVV10 without spin, by our plane-wave PAW DFT code. That relaxed the cell's atoms again at its volume, to 0.003 eV/Å, and found its force constants by perturbation theory, at 500 eV and the k-point (¼, ¼, ¼). They were interpolated to 4×4×4 wavevectors, with the long-ranged forces of the Born charges. A mode's diffusivity sums its couplings to the others by the heat flux, and we gave that sum's delta function a Gaussian's standard deviation of 1.7 meV, which is four spacings of the lower half of the modes. The modes have Bose–Einstein statistics, and the structure is frozen at every temperature. Anharmonicity, the long free paths of sound waves, any electrons' heat and a film's interfaces are left out.", "known_error": "It failed its check, and can read far too low. For 17 films of silicon nitride, silicon and carbon at room temperature, it gave a median 0.7 of the measured value, and 0.4 to 1.0 for eight in ten. It told them apart no better than one constant does. Hydrogenated silicon came out at a third of the measured value, and a bulk diamond-like carbon at under a tenth. Three carbon films read 0.8 to 1.5 at room temperature, and 0.4 to 0.9 at 100 K.", "cautions": ["Some of these results are doubtful; see the notes after them."], "at_300_k_w_per_m_k": 1.22, "along_x_y_and_z_at_300_k_w_per_m_k": [1.32, 1.09, 1.26], "by_temperature_w_per_m_k": {"100 K": 0.48, "150 K": 0.757, "200 K": 0.963, "250 K": 1.11, "300 K": 1.22, "400 K": 1.37, "500 K": 1.45, "600 K": 1.5}, "notes_on_the_results": {"cautions": ["In this cell, halving or doubling the Gaussian changes the value at 100 K by 19%."]}}, "dielectric_response": {"method": "Perturbation theory in r²SCAN+rVV10 by our DFT code, on a shifted 2×2×2 mesh, with the ions' part from the harmonic modes at Γ. One soft mode can dominate that part in a cell.", "known_error": "These weren't checked against measurements, and defect levels in a quenched cell's gap can inflate them. In 16 cells the electronic constant was a median 7% above that of a method in VASP, and the static one 11%.", "electronic_dielectric_constant": 5.35, "static_dielectric_constant": 9.05, "mean_born_charges_e": {"N": -2.69, "Si": 2.69}}, "run_times": ["r²SCAN+rVV10 relaxation, perturbation theory with a field and Allen–Feldman sums in our DFT code (100 atoms): 711 s on 16 vCPUs (AMD EPYC)."]}